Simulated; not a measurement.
{"formula": "AgSO3", "space_group": "P2_1/c", "property": "relaxed structure and formation energy", "method": {"name": "r²SCAN", "program": "dft", "known_error": "On oxides and halides in our tests, it missed measured formation enthalpies by 0.07 eV per atom and volumes by 1% on average. Its competing phases and elements may have used one too. Put on one zero, their energies agreed within 0.13 meV per atom in nine of ten, but about one magnetic run in fifty ended in another state."}, "notes": ["The hull is built from a list of measured and predicted phases of these elements, in the same method. Most of those were relaxed by a learned potential and then loosely by DFT, which in a few left the potential's cell as it was.", "In our tests the cohesive energies of 22 transition metals missed by 0.4 eV per atom on average, and a compound carries its elements' errors in proportion.", "A label such as O1 counts that element's sites, in the structure's order.", "The formation energy is relative to fcc Ag, orthorhombic S₈ and O₂ molecules.", "Our list of phases has no other structure of this formula, so none was compared.", "r²SCAN puts Cu's and Ag's filled d levels too high, so such a compound's gap is typically 0.8 to 1.5 eV too narrow, and can close."], "values": {"formation_energy_eV_per_atom": -0.964, "energy_above_hull_meV_per_atom": 62, "cohesive_energy_eV_per_atom": 3.83, "band_gap_eV": 3.47, "gap_is_direct": false, "least_direct_gap_eV": 3.49, "density_g_per_cm3": 4.1, "volume_Å3_per_atom": 15.21, "magnetic_order": "none", "dimensions_of_bonding": 3, "is_polar": false, "nearest_neighbours_Å": {"S–O": 1.46, "Ag–O": 2.4}, "neighbours": {"Ag": "6 O at 2.40 to 2.83 Å [1 more O at 3.11 Å]", "S": "3 O (1 at 1.46 and 2 at 1.47 Å) and 1 S at 2.16 Å", "O1": "1 S at 1.47 Å and 2 Ag at 2.42 and 2.43 Å", "O2": "1 S at 1.46 Å and 2 Ag at 2.59 and 2.83 Å", "O3": "1 S at 1.47 Å and 2 Ag at 2.40 and 2.67 Å"}, "shortest_distances_of_other_pairs_Å": {"Ag–Ag": 3.74}, "lowest_mixture_of_other_formulas": [{"formula": "Ag2S2O7", "space_group": "P-1", "share_of_atoms": 0.896, "formation_energy_eV_per_atom": -1.082, "structure_is_from": "the Materials Project"}, {"formula": "Ag3SO4", "space_group": "Fm-3m", "share_of_atoms": 0.059, "formation_energy_eV_per_atom": -0.901, "structure_is_from": "our own calculations"}, {"formula": "AgS2", "space_group": "Pa-3", "share_of_atoms": 0.044, "formation_energy_eV_per_atom": -0.08, "structure_is_by_analogy": true}], "energy_above_that_mixture_meV_per_atom": 62}, "structure": {"cell": {"a": 5.707, "b": 6.04, "c": 10.19, "beta": 119.96}, "sites": [["Ag", "4e", 0.1984, 0.1162, 0.2559], ["S", "4e", 0.1527, 0.6215, 0.0663], ["O", "4e", 0.0068, 0.7798, 0.1092], ["O", "4e", 0.2373, 0.7116, 0.9638], ["O", "4e", 0.3629, 0.4958, 0.1937]], "relaxed_in": "r²SCAN", "before_relaxation": {"source": "a calculated one from the Alexandria database", "space_group": "P2_1/c", "cell": {"a": 5.777, "b": 6.604, "c": 10.838, "beta": 121.13}, "sites": [["Ag", "4e", 0.1612, 0.0785, 0.2328], ["S", "4e", 0.1477, 0.6186, 0.0659], ["O", "4e", 0.0079, 0.7362, 0.1248], ["O", "4e", 0.1939, 0.7339, 0.9645], ["O", "4e", 0.3843, 0.5047, 0.1749]]}}, "notes_on_the_results": {"notes": ["DFT reaches this structure both by itself and after a learned potential has taken the relaxation's first steps. No distortion of lower symmetry was looked for, except any that an order of spins or orbitals brings, so the crystal may be unstable against one.", "Through its 6 O, Ag shares edges with 2 Ag, and corners with 2 Ag (Ag–O–Ag 131°) and 6 S. Through its 3 O, S shares corners with 6 Ag.", "No moments survive from a start with parallel spins.", "The band gap is indirect, from a point near k = (0.15, 0, −0.46) to a point near k = (0, 0.14, 0). The least direct gap lies at Γ. Here k is in the reciprocal axes of the conventional cell."]}, "run_times": {"relaxation_and_ground_state": ["The learned potential PET-MAD, first guess at the structure, which DFT may not use (20 atoms): 12 s on 4 vCPUs (AMD EPYC).", "r²SCAN single point, 2 runs (20 atoms, spin-polarised): 18 s (30 k-points) and 21 s (36 k-points) on 4 vCPUs (AMD EPYC).", "r²SCAN single point (20 atoms, 126 k-points): 10 s on 16 vCPUs (AMD EPYC).", "r²SCAN relaxation, 3 runs (20 atoms): from 5 s (24 k-points, 2 steps) to 12 s (36 k-points, 12 steps) on 16 vCPUs (AMD EPYC), summing to 28 s.", "r²SCAN single point with band energies, 2 runs (20 atoms, 36 k-points): 9 s (bands at 25 k-points) and 16 s (bands at 94 k-points) on 16 vCPUs (AMD EPYC).", "r²SCAN single point with band energies (20 atoms, 36 k-points, bands at 9 k-points): 10 s on 4 vCPUs (AMD EPYC).", "Together these used 21 vCPU-minutes."]}}